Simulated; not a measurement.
{"series": "Selective deposition: each co-reactant on bare Mo(110)", "what_changes": "the co-reactant", "about": "These values are gathered from the members' own records, and the series may have further members that aren't given here. A pair of members is compared in the methods that have both. The methods disagree on it if two put it in opposite orders, each by more than any stated margin, and it's otherwise too close to tell if one is within that margin. Signs are counted likewise. A percentage is null where the mean size is within the margin. Agreement between methods doesn't show that they're right.", "quantities": [{"quantity": "the whole molecule's adsorption energy, in eV", "methods_and_checks": ["Plane-wave PAW DFT on slabs in the DFT code. Learned potentials proposed the structures, r²SCAN+rVV10 converged them, and any other method is a single point on those. Energies have no zero-point terms. The fastest of the searched reactions is taken for each member, by transition-state theory at 250 °C and 10 Pa, so its sort can change along the series. No rate can exceed the gas's collisions with a site. A star marks what is bound to the surface, and an amorphous face is one small patch, whose sites may not be typical. A product can fall back until its by-product leaves, or until a further step uses it up, which is assumed to take a second. An H atom that splits off an arriving molecule on a metal is assumed not to return. This method's transition states missed our check against measurements: r²SCAN+rVV10 put 18 of 19, mostly of small molecules on silicon and metals, lower against the gas than experiments do, and was off by 0.38 eV on average (76% of their mean size, or 3.7 decades in a rate at 250 °C), and rev-vdW-DF2 by 0.30 eV (59%). A second check judged r²SCAN+rVV10's mean errors by pass marks that we fixed beforehand. Its measurements are mostly of small molecules, and its desorptions mostly of weakly bound ones, near 200 K. The 55 free-energy barriers to desorption from metals were 22% off, mostly too high, which passes, but is no better than guessing one value for all (rev-vdW-DF2 was 30% off, mostly too low, and misses). Without Au and Ag r²SCAN+rVV10's error is 32%, which would miss. The 31 on bare oxides and graphite were 18% off, which passes (rev-vdW-DF2 was 29% off, and misses). The 20 prefactors of desorption were 1.5 decades off, mostly too high, which only just passes, but is no better than guessing one value for all. The 16 free-energy barriers to a first reaction on metals were 26% off, mostly too low, which misses (rev-vdW-DF2 was 26% off, mostly too low, and misses). The 14 free-energy barriers to a layer's decomposition on metals were 51% off, mostly too high, which misses, and is no better than guessing one value for all (rev-vdW-DF2 was 50% off, and misses). The worst was four times too high, in a perfect layer that left its fragments no free site, and 3 more layers gave no value. The 10 chances that a precursor reacts at a collision were 4.2 decades off, too high in 8, which misses, and is no better than guessing one value for all (rev-vdW-DF2 was 4.0 decades off, too high in 8, and misses). About half of those references are our estimates from the dose that saturates a face, whereas the calculation is for its best site. The 12 chances that H₂ or CH₄ reacts at a collision with a metal were 1.6 decades off, too high in 12, which passes (rev-vdW-DF2 was 1.0 decades off, too high in 10, and passes). The 43 full layers' densities were 27% off, which misses. On metals the outcome was right for 42 of 43 molecules that react on heating, and 18 of 27 that leave whole, which misses. Another 5 of its slowest cases hadn't ended. No rate was checked for a precursor of Mo, Ru or Hf, on a native oxide, or for any precursor on a layer. These are calculated steps on ideal slabs, and no forecast of whether or where a film grows, even where the methods agree. A rule that we built on such steps called 22 of 50 published cases of selective deposition rightly (44%), where always saying “no selectivity” gets 25."], "members": [{"member": "H₂ [hydrogen]", "r²SCAN+rVV10": -0.5, "rev-vdW-DF2": -0.4, "optB88-vdW": -0.35}, {"member": "NH₃ [ammonia]", "r²SCAN+rVV10": -1.22, "rev-vdW-DF2": -1.12, "optB88-vdW": -1.12}], "agreement": {"margin": 0.03, "all methods": {"on_each_member's_sign": {"agree": 2, "disagree": 0}, "on_each_pair's_order": {"agree": 1, "disagree": 0}}, "rev-vdW-DF2 against r²SCAN+rVV10": {"on_each_member's_sign": {"agree": 2, "disagree": 0}, "on_each_pair's_order": {"agree": 1, "disagree": 0}, "mean_difference": 0.1, "mean_absolute_difference_as_percent_of_the_mean_size": 11.6, "mean_absolute_difference_in_changes_between_members_as_percent_of_their_mean_size": 0.0}, "optB88-vdW against r²SCAN+rVV10": {"on_each_member's_sign": {"agree": 2, "disagree": 0}, "on_each_pair's_order": {"agree": 1, "disagree": 0}, "mean_difference": 0.125, "mean_absolute_difference_as_percent_of_the_mean_size": 14.5, "mean_absolute_difference_in_changes_between_members_as_percent_of_their_mean_size": 6.9}}}, {"quantity": "the energy of the fastest reaction's top, from the reactants, in eV", "methods_and_checks": ["Plane-wave PAW DFT on slabs in the DFT code. Learned potentials proposed the structures, r²SCAN+rVV10 converged them, and any other method is a single point on those. Energies have no zero-point terms. The fastest of the searched reactions is taken for each member, by transition-state theory at 250 °C and 10 Pa, so its sort can change along the series. No rate can exceed the gas's collisions with a site. A star marks what is bound to the surface, and an amorphous face is one small patch, whose sites may not be typical. A product can fall back until its by-product leaves, or until a further step uses it up, which is assumed to take a second. An H atom that splits off an arriving molecule on a metal is assumed not to return. This method's transition states missed our check against measurements: r²SCAN+rVV10 put 18 of 19, mostly of small molecules on silicon and metals, lower against the gas than experiments do, and was off by 0.38 eV on average (76% of their mean size, or 3.7 decades in a rate at 250 °C), and rev-vdW-DF2 by 0.30 eV (59%). A second check judged r²SCAN+rVV10's mean errors by pass marks that we fixed beforehand. Its measurements are mostly of small molecules, and its desorptions mostly of weakly bound ones, near 200 K. The 55 free-energy barriers to desorption from metals were 22% off, mostly too high, which passes, but is no better than guessing one value for all (rev-vdW-DF2 was 30% off, mostly too low, and misses). Without Au and Ag r²SCAN+rVV10's error is 32%, which would miss. The 31 on bare oxides and graphite were 18% off, which passes (rev-vdW-DF2 was 29% off, and misses). The 20 prefactors of desorption were 1.5 decades off, mostly too high, which only just passes, but is no better than guessing one value for all. The 16 free-energy barriers to a first reaction on metals were 26% off, mostly too low, which misses (rev-vdW-DF2 was 26% off, mostly too low, and misses). The 14 free-energy barriers to a layer's decomposition on metals were 51% off, mostly too high, which misses, and is no better than guessing one value for all (rev-vdW-DF2 was 50% off, and misses). The worst was four times too high, in a perfect layer that left its fragments no free site, and 3 more layers gave no value. The 10 chances that a precursor reacts at a collision were 4.2 decades off, too high in 8, which misses, and is no better than guessing one value for all (rev-vdW-DF2 was 4.0 decades off, too high in 8, and misses). About half of those references are our estimates from the dose that saturates a face, whereas the calculation is for its best site. The 12 chances that H₂ or CH₄ reacts at a collision with a metal were 1.6 decades off, too high in 12, which passes (rev-vdW-DF2 was 1.0 decades off, too high in 10, and passes). The 43 full layers' densities were 27% off, which misses. On metals the outcome was right for 42 of 43 molecules that react on heating, and 18 of 27 that leave whole, which misses. Another 5 of its slowest cases hadn't ended. No rate was checked for a precursor of Mo, Ru or Hf, on a native oxide, or for any precursor on a layer. These are calculated steps on ideal slabs, and no forecast of whether or where a film grows, even where the methods agree. A rule that we built on such steps called 22 of 50 published cases of selective deposition rightly (44%), where always saying “no selectivity” gets 25."], "members": [{"member": "H₂ [hydrogen]", "note": "H₂ → H* + H*.", "r²SCAN+rVV10": -0.45, "rev-vdW-DF2": -0.34, "optB88-vdW": -0.27}, {"member": "NH₃ [ammonia]", "note": "NH₃ → NH₂* + H*.", "r²SCAN+rVV10": -0.44, "rev-vdW-DF2": -0.36, "optB88-vdW": -0.3}], "agreement": {"margin": 0.03, "all methods": {"on_each_member's_sign": {"agree": 2, "disagree": 0}, "on_each_pair's_order": {"agree": 0, "disagree": 0, "too_close_to_tell": 1}}, "rev-vdW-DF2 against r²SCAN+rVV10": {"on_each_member's_sign": {"agree": 2, "disagree": 0}, "on_each_pair's_order": {"agree": 0, "disagree": 0, "too_close_to_tell": 1}, "mean_difference": 0.095, "mean_absolute_difference_as_percent_of_the_mean_size": 21.3, "mean_absolute_difference_in_changes_between_members_as_percent_of_their_mean_size": null}, "optB88-vdW against r²SCAN+rVV10": {"on_each_member's_sign": {"agree": 2, "disagree": 0}, "on_each_pair's_order": {"agree": 0, "disagree": 0, "too_close_to_tell": 1}, "mean_difference": 0.16, "mean_absolute_difference_as_percent_of_the_mean_size": 36.0, "mean_absolute_difference_in_changes_between_members_as_percent_of_their_mean_size": null}}}, {"quantity": "the fastest reaction's barrier from the bound molecule, in eV", "methods_and_checks": ["Plane-wave PAW DFT on slabs in the DFT code. Learned potentials proposed the structures, r²SCAN+rVV10 converged them, and any other method is a single point on those. Energies have no zero-point terms. The fastest of the searched reactions is taken for each member, by transition-state theory at 250 °C and 10 Pa, so its sort can change along the series. No rate can exceed the gas's collisions with a site. A star marks what is bound to the surface, and an amorphous face is one small patch, whose sites may not be typical. A product can fall back until its by-product leaves, or until a further step uses it up, which is assumed to take a second. An H atom that splits off an arriving molecule on a metal is assumed not to return. This method's transition states missed our check against measurements: r²SCAN+rVV10 put 18 of 19, mostly of small molecules on silicon and metals, lower against the gas than experiments do, and was off by 0.38 eV on average (76% of their mean size, or 3.7 decades in a rate at 250 °C), and rev-vdW-DF2 by 0.30 eV (59%). A second check judged r²SCAN+rVV10's mean errors by pass marks that we fixed beforehand. Its measurements are mostly of small molecules, and its desorptions mostly of weakly bound ones, near 200 K. The 55 free-energy barriers to desorption from metals were 22% off, mostly too high, which passes, but is no better than guessing one value for all (rev-vdW-DF2 was 30% off, mostly too low, and misses). Without Au and Ag r²SCAN+rVV10's error is 32%, which would miss. The 31 on bare oxides and graphite were 18% off, which passes (rev-vdW-DF2 was 29% off, and misses). The 20 prefactors of desorption were 1.5 decades off, mostly too high, which only just passes, but is no better than guessing one value for all. The 16 free-energy barriers to a first reaction on metals were 26% off, mostly too low, which misses (rev-vdW-DF2 was 26% off, mostly too low, and misses). The 14 free-energy barriers to a layer's decomposition on metals were 51% off, mostly too high, which misses, and is no better than guessing one value for all (rev-vdW-DF2 was 50% off, and misses). The worst was four times too high, in a perfect layer that left its fragments no free site, and 3 more layers gave no value. The 10 chances that a precursor reacts at a collision were 4.2 decades off, too high in 8, which misses, and is no better than guessing one value for all (rev-vdW-DF2 was 4.0 decades off, too high in 8, and misses). About half of those references are our estimates from the dose that saturates a face, whereas the calculation is for its best site. The 12 chances that H₂ or CH₄ reacts at a collision with a metal were 1.6 decades off, too high in 12, which passes (rev-vdW-DF2 was 1.0 decades off, too high in 10, and passes). The 43 full layers' densities were 27% off, which misses. On metals the outcome was right for 42 of 43 molecules that react on heating, and 18 of 27 that leave whole, which misses. Another 5 of its slowest cases hadn't ended. No rate was checked for a precursor of Mo, Ru or Hf, on a native oxide, or for any precursor on a layer. These are calculated steps on ideal slabs, and no forecast of whether or where a film grows, even where the methods agree. A rule that we built on such steps called 22 of 50 published cases of selective deposition rightly (44%), where always saying “no selectivity” gets 25."], "members": [{"member": "H₂ [hydrogen]", "note": "H₂ → H* + H*.", "r²SCAN+rVV10": 0.05, "rev-vdW-DF2": 0.07, "optB88-vdW": 0.08}, {"member": "NH₃ [ammonia]", "note": "NH₃ → NH₂* + H*.", "r²SCAN+rVV10": 0.77, "rev-vdW-DF2": 0.76, "optB88-vdW": 0.82}], "agreement": {"margin": 0.03, "all methods": {"on_each_member's_sign": {"agree": 2, "disagree": 0}, "on_each_pair's_order": {"agree": 1, "disagree": 0}}, "rev-vdW-DF2 against r²SCAN+rVV10": {"on_each_member's_sign": {"agree": 2, "disagree": 0}, "on_each_pair's_order": {"agree": 1, "disagree": 0}, "mean_difference": 0.005, "mean_absolute_difference_as_percent_of_the_mean_size": 3.7, "mean_absolute_difference_in_changes_between_members_as_percent_of_their_mean_size": 4.2}, "optB88-vdW against r²SCAN+rVV10": {"on_each_member's_sign": {"agree": 2, "disagree": 0}, "on_each_pair's_order": {"agree": 1, "disagree": 0}, "mean_difference": 0.04, "mean_absolute_difference_as_percent_of_the_mean_size": 9.8, "mean_absolute_difference_in_changes_between_members_as_percent_of_their_mean_size": 2.8}}}, {"quantity": "the fastest reaction's effective free-energy barrier G at 250 °C and 10 Pa, in eV, such that its rate for a site is (kT/h) exp(−G/kT)", "methods_and_checks": ["Plane-wave PAW DFT on slabs in the DFT code. Learned potentials proposed the structures, r²SCAN+rVV10 converged them, and any other method is a single point on those. Energies have no zero-point terms. The fastest of the searched reactions is taken for each member, by transition-state theory at 250 °C and 10 Pa, so its sort can change along the series. No rate can exceed the gas's collisions with a site. A star marks what is bound to the surface, and an amorphous face is one small patch, whose sites may not be typical. A product can fall back until its by-product leaves, or until a further step uses it up, which is assumed to take a second. An H atom that splits off an arriving molecule on a metal is assumed not to return. This method's transition states missed our check against measurements: r²SCAN+rVV10 put 18 of 19, mostly of small molecules on silicon and metals, lower against the gas than experiments do, and was off by 0.38 eV on average (76% of their mean size, or 3.7 decades in a rate at 250 °C), and rev-vdW-DF2 by 0.30 eV (59%). A second check judged r²SCAN+rVV10's mean errors by pass marks that we fixed beforehand. Its measurements are mostly of small molecules, and its desorptions mostly of weakly bound ones, near 200 K. The 55 free-energy barriers to desorption from metals were 22% off, mostly too high, which passes, but is no better than guessing one value for all (rev-vdW-DF2 was 30% off, mostly too low, and misses). Without Au and Ag r²SCAN+rVV10's error is 32%, which would miss. The 31 on bare oxides and graphite were 18% off, which passes (rev-vdW-DF2 was 29% off, and misses). The 20 prefactors of desorption were 1.5 decades off, mostly too high, which only just passes, but is no better than guessing one value for all. The 16 free-energy barriers to a first reaction on metals were 26% off, mostly too low, which misses (rev-vdW-DF2 was 26% off, mostly too low, and misses). The 14 free-energy barriers to a layer's decomposition on metals were 51% off, mostly too high, which misses, and is no better than guessing one value for all (rev-vdW-DF2 was 50% off, and misses). The worst was four times too high, in a perfect layer that left its fragments no free site, and 3 more layers gave no value. The 10 chances that a precursor reacts at a collision were 4.2 decades off, too high in 8, which misses, and is no better than guessing one value for all (rev-vdW-DF2 was 4.0 decades off, too high in 8, and misses). About half of those references are our estimates from the dose that saturates a face, whereas the calculation is for its best site. The 12 chances that H₂ or CH₄ reacts at a collision with a metal were 1.6 decades off, too high in 12, which passes (rev-vdW-DF2 was 1.0 decades off, too high in 10, and passes). The 43 full layers' densities were 27% off, which misses. On metals the outcome was right for 42 of 43 molecules that react on heating, and 18 of 27 that leave whole, which misses. Another 5 of its slowest cases hadn't ended. No rate was checked for a precursor of Mo, Ru or Hf, on a native oxide, or for any precursor on a layer. These are calculated steps on ideal slabs, and no forecast of whether or where a film grows, even where the methods agree. A rule that we built on such steps called 22 of 50 published cases of selective deposition rightly (44%), where always saying “no selectivity” gets 25."], "members": [{"member": "H₂ [hydrogen]", "note": "H₂ → H* + H*. In r²SCAN+rVV10 that rate is 10^5.2 s⁻¹.", "r²SCAN+rVV10": 0.81, "rev-vdW-DF2": 0.81, "optB88-vdW": 0.82}, {"member": "NH₃ [ammonia]", "note": "NH₃ → NH₂* + H*. In r²SCAN+rVV10 that rate is 10^4.7 s⁻¹.", "r²SCAN+rVV10": 0.86, "rev-vdW-DF2": 0.87, "optB88-vdW": 0.89}], "agreement": {"margin": 0.05, "all methods": {"on_each_member's_sign": {"agree": 2, "disagree": 0}, "on_each_pair's_order": {"agree": 0, "disagree": 0, "too_close_to_tell": 1}}, "rev-vdW-DF2 against r²SCAN+rVV10": {"on_each_member's_sign": {"agree": 2, "disagree": 0}, "on_each_pair's_order": {"agree": 0, "disagree": 0, "too_close_to_tell": 1}, "mean_difference": 0.005, "mean_absolute_difference_as_percent_of_the_mean_size": 0.6, "mean_absolute_difference_in_changes_between_members_as_percent_of_their_mean_size": null}, "optB88-vdW against r²SCAN+rVV10": {"on_each_member's_sign": {"agree": 2, "disagree": 0}, "on_each_pair's_order": {"agree": 0, "disagree": 0, "too_close_to_tell": 1}, "mean_difference": 0.02, "mean_absolute_difference_as_percent_of_the_mean_size": 2.4, "mean_absolute_difference_in_changes_between_members_as_percent_of_their_mean_size": null}}}]}